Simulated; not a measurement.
{"formula": "KNiUS4", "space_group": "P2_1/m", "property": "relaxed structure and formation energy", "method": {"name": "r²SCAN", "program": "dft", "known_error": "On compounds of Pa to Cm in our tests, with or without rVV10, it missed over 50 measured formation enthalpies by 0.07 to 0.08 eV per atom and 147 volumes by 2.2% on average. Its competing phases and elements may have used any of our builds. Put on one zero, their energies agreed within 0.13 meV per atom in nine of ten, but about one magnetic run in fifty ended in another state."}, "notes": ["A learned potential took the relaxation's first steps, and DFT finished it. No distortion of lower symmetry was looked for, except any that an order of spins or orbitals brings, so the crystal may be unstable against one.", "The values with spin–orbit coupling rest on a further run, with no atom moved and the spins started along c. All the others leave it out. With Pa to Cm we haven't tested the coupling's effect on the formation energy against measurement, and it can differ much between functionals and between programs.", "The hull is built from a list of measured and predicted phases of these elements, in the same method. Most of those were relaxed by a learned potential and then loosely by DFT, which in a few left the potential's cell as it was.", "In our tests the cohesive energies of 22 transition metals missed by 0.4 eV per atom on average, and a compound carries its elements' errors in proportion.", "In our tests the cohesive energies of Th to Cm missed by up to 1 eV per atom.", "A label such as S1 counts that element's sites, in the structure's order.", "The formation energy is relative to bcc K, ferromagnetic fcc Ni, α-U and orthorhombic S₈.", "Our list of phases has no other structure of this formula, so none was compared.", "A partly filled 5f shell has several states in r²SCAN, and a calculation can end in one that is up to 0.1 eV per atom above the lowest, with another gap and another ranking of the magnetic orders.", "The moments on uranium are the spins alone, without the orbital moment, which opposes the spin and is usually as large or larger. The real moments on uranium, and their order, may be quite different, or they may vanish.", "Uranium has no stable isotope, so this crystal is radioactive.", "r²SCAN can give a metal moments that are too large, or that the real one lacks, and can choose the wrong order."], "caution": "Some of these results are doubtful; see the notes after them.", "structure": {"cell": {"a": 6.579, "b": 5.832, "c": 8.732, "beta": 107.47}, "sites": [["K", "2e", 0.2389, 0.25, 0.4419], ["Ni", "2e", 0.7263, 0.25, 0.821], ["U", "2e", 0.2408, 0.25, 0.9433], ["S", "2e", 0.9195, 0.25, 0.0753], ["S", "2e", 0.9423, 0.25, 0.6713], ["S", "4f", 0.482, 0.5084, 0.7926]], "relaxed_in": "r²SCAN", "before_relaxation": {"source": "a calculated one from the Alexandria database", "left_out_as_compressed": true, "compared_with": "the relaxed cell, which is over 3% larger"}}, "values": {"formation_energy_eV_per_atom": -1.236, "energy_above_hull_meV_per_atom": 82, "cohesive_energy_eV_per_atom": 4.49, "band_gap_eV": 0.0, "states_at_fermi_level_per_eV_per_atom": 0.2, "unenhanced_sommerfeld_coefficient_mJ_per_K2_per_mol_of_atoms": 0.47, "density_g_per_cm3": 4.82, "volume_Å3_per_atom": 22.83, "magnetic_order": "antiferromagnetic", "kind_of_order_is_decided_in_this_method": true, "net_moment_μB_per_formula_unit": 0.0, "formation_energy_with_spin_orbit_eV_per_atom": -1.241, "band_gap_with_spin_orbit_eV": 0.0, "states_at_fermi_level_with_spin_orbit_per_eV_per_atom": 0.24, "dimensions_of_bonding": 3, "is_polar": false, "nearest_neighbours_Å": {"Ni–S": 2.16, "U–S": 2.59, "K–S": 3.19}, "neighbours": {"K": "8 S at 3.19 to 3.44 Å", "Ni": "4 S (2 at 2.16 and 2 at 2.20 Å) and 1 U at 3.23 Å [NiS₄, with angles of 88, 107, 109 and 121°]", "U": "8 S at 2.59 to 3.09 Å and 1 Ni at 3.23 Å", "S1": "1 Ni at 2.20 Å, 3 U (1 at 2.69 and 2 at 3.09 Å) and 1 K at 3.26 Å", "S2": "1 Ni at 2.20 Å, 1 U at 2.59 Å and 3 K at 3.19 Å", "S3": "1 Ni at 2.16 Å, 2 U at 2.79 and 2.85 Å and 2 K at 3.36 and 3.44 Å"}, "shortest_distances_of_other_pairs_Å": {"K–Ni": 3.76}, "lowest_mixture_of_other_formulas": [{"formula": "KU2S5", "space_group": "Immm", "share_of_atoms": 0.381, "formation_energy_eV_per_atom": -1.71, "structure_is_from": "Alexandria"}, {"formula": "Ni3S4", "space_group": "Fd-3m", "share_of_atoms": 0.333, "formation_energy_eV_per_atom": -0.484, "structure_is_from": "the Materials Project"}, {"formula": "K2US3", "space_group": "C2/m", "share_of_atoms": 0.286, "formation_energy_eV_per_atom": -1.766, "structure_is_by_analogy": true}], "energy_above_that_mixture_meV_per_atom": 82}, "notes_on_the_results": {"notes": ["The states at the Fermi level are averaged over about 0.1 eV. Its bands overlap so little that this average may be what gives it most of them, so they and the Sommerfeld coefficient are only rough.", "Through its 4 S, Ni shares edges with 4 U. Through its 8 S, U shares edges with 4 Ni and 4 U, and corners with 2 U. That count leaves out K.", "Any gap is under 0.05 eV, as the valence and conduction bands touch or nearly do. They are at most 0.04 eV apart. r²SCAN puts the filled 5f levels of uranium too high and the empty ones too low, which can close a gap.", "With spin–orbit coupling any gap is at most 0.05 eV.", "Its bands, in r²SCAN, touch or overlap only slightly, and that functional can close a real gap."]}, "run_times": {"relaxation_and_ground_state": ["The learned potential PET-OMat, first guess at the structure, which DFT may not use (14 atoms): 8 s on 4 vCPUs (Intel Xeon).", "r²SCAN single point (14 atoms, 36 k-points, spin-polarised): 2.0 min on 4 vCPUs (Intel Xeon).", "r²SCAN single point, 5 runs (spin-polarised, light settings): from 37 s (28 atoms, 48 k-points) to 61 s (14 atoms, 96 k-points) on 16 vCPUs (Intel Xeon), summing to 3.6 min.", "r²SCAN relaxation, 4 runs (spin-polarised): from 2.1 min (14 atoms, 144 k-points, 9 steps) to 8.8 min (28 atoms, 72 k-points, 6 steps) on 16 vCPUs, summing to 19 min.", "r²SCAN single point (14 atoms, 96 k-points, light settings): 20 s on 4 vCPUs (Intel Xeon).", "r²SCAN single point, 28 runs (spin-polarised): from 8 s (14 atoms, 120 k-points, light settings) to 52 s (28 atoms, 144 k-points) on 16 vCPUs, summing to 11 min.", "r²SCAN single point with band energies, 2 runs (14 atoms, 288 k-points, spin-polarised): 76 s (bands at 14 k-points) and 1.7 min (bands at 190 k-points) on 16 vCPUs (Intel Xeon).", "r²SCAN single point with density of states (14 atoms, 80 k-points, 640-point k-mesh for the density of states, spin-polarised): 49 s on 16 vCPUs (AMD EPYC).", "r²SCAN+SOC single point with density of states (14 atoms, 80 k-points, 640-point k-mesh for the density of states): 8.4 min on 16 vCPUs (AMD EPYC).", "r²SCAN+SOC single point with band energies, 2 runs (14 atoms, 80 k-points): 44 s (bands at 16 k-points) and 1.7 min (with a search for the band edges over many further k-points) on 16 vCPUs.", "Together these used 13 vCPU-hours."]}}